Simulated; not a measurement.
{"formula": "BaAuZn", "space_group": "P6_3/mmc", "property": "optical response and colour of a metal", "method": {"name": "r²SCAN", "program": "dft", "known_error": "In our tests on 21 metals, its reflectance near 633 nm missed the measured one by 4 percentage points in the median, but by 19 to 28 in copper, TiN and AuAl₂, and in an earlier test by 38 in VN."}, "notes": ["The spectrum is that of independent particles, without local fields or spin–orbit coupling. The free electrons' damping isn't calculated, but taken as 0.1 eV. The transitions between bands are smeared by 0.1 eV, and their lifetimes, which would smooth peaks and dips, are left out.", "A reflectance is a flat surface's at normal incidence, and the colour is that of its mirror reflection in daylight. They and ε are means over polarisations. The film is free-standing and has that mean ε, and the sunlight is AM1.5G. The sphere is far smaller than the wavelength, and a value for a range is a mean over photon energy. The dip is the lowest clear local minimum from 390 to 750 nm, and its place is only rough.", "r²SCAN puts the filled d bands of Au too high, so any transitions from them begin too low, in a true metal by some tenths of an eV.", "The lowest plasmon is taken as the first energy at which ε₁ rises through zero with an ε₂ under 2, or under 5 if that zero is sharp. The strongest peak of energy loss can lie far higher."], "structure": {"cell": {"a": 4.631, "c": 9.002}, "sites": [["Ba", "2a", 0, 0, 0], ["Au", "2c", "1/3", "2/3", 0.25], ["Zn", "2d", "1/3", "2/3", 0.75]], "relaxed_in": "r²SCAN", "starting_structure": "a calculated one, made by putting other elements into a structure from the Materials Project or the Crystallography Open Database and relaxing it with the learned potential PET-OMat"}, "values": {"unscreened_plasma_energy_of_free_electrons_eV": 4.86, "least_unscreened_plasma_energy_over_polarisations_eV": 4.23, "polarisation_of_plasmon_and_onset": "across c", "lowest_plasmon_eV": 3.85, "interband_onset_eV": null, "width_of_clear_window_above_plasmon_eV": 0.0, "reflectance_percent": {"450 nm": 55, "550 nm": 60, "633 nm": 58, "650 nm": 57}, "permittivity_at_633_nm": {"ε1": -7.1, "ε2": 13}, "dip_in_reflectance": {"wavelength_nm": 660, "reflectance_percent": 57}, "interband_ε2": {"0.5 eV": 30, "0.75 eV": 26, "1 eV": 34, "1.25 eV": 23, "1.5 eV": 15, "2 eV": 12, "3 eV": 4.2, "5 eV": 5.6}, "plasmonic_quality_−ε1/ε2_at_633_nm": 0.56, "colour_CIELAB": {"L*": 81, "a*": -1, "b*": 4, "C*": 4}, "sunlight_absorbed_by_an_opaque_piece_percent": 35, "daylight_through_a_10_nm_film_percent": 39, "width_of_hyperbolic_range_eV": 0.0, "absorption_of_a_small_sphere_in_water_um2_per_um3": {"400 to 700 nm": 31, "700 to 1350 nm": 7.5}, "mean_interband_ε2_from_800_to_2500_nm": 26}, "ground_state": {"method": "r²SCAN", "program": "dft", "energy_above_hull_meV_per_atom": 0, "magnetic_order": "none"}, "notes_on_the_results": {"notes": ["The free electrons' plasma energy is 4.86 eV (5.1 across c and 4.2 along c). The plasmon is given for light polarised across c, where the crystal conducts best. With the transitions between bands, the lowest plasmon lies at 3.85 eV, where that polarisation's ε₁ rises through zero and ε₂, with the free electrons' part, is 1.9. By axis, the lowest plasmons are: 3.85 eV across c and 5.92 eV (a zero at 2.76 eV is too damped) along c.", "Up to 8 eV, the mean ε₂ of the transitions between bands has local peaks of 34 at 1.0 eV, 5.8 at 5.4 eV and 3.4 at 6.8 eV. For light polarised across c, the ε₂ of the transitions between bands is already over 1 at 0.3 eV, the lowest energy that is looked at, so no onset is given. It is over 1 at the plasmon, so no clear window, in which it would stay under 1, opens there.", "At 633 nm, by axis, ε is −9.6 + 16i across c and −2.1 + 6.7i along c. Depending on the polarisation, it reflects 64% across c and 44% along c, a contrast of 21 points by the unrounded values.", "Between 0.5 and 5 eV, a small sphere of it in water absorbs with its most prominent peak at 3.44 eV, where its cross-section for each volume is 139 μm² per μm³ and ε is −3.1 + 1.9i for the polarisation that absorbs most. The sphere's plasmon needs ε₁ near −3.5 and a small ε₂.", "From 2.76 eV to 3.85 eV, ε₁ is negative for one polarisation and positive for another, and that is the widest of several such stretches. But to count as hyperbolic it has to be larger in size than ε₂ in both, and no such range is 0.05 eV wide. Within that stretch it comes nearest at 3.74 eV, where ε is −0.73 + 1.6i across c and 1.3 + 3.2i along c."]}, "run_times": {"this_property": ["r²SCAN single point with independent-particle optics (6 atoms, 500 k-points, 56 empty bands): 16 min on 4 vCPUs (AMD EPYC)."]}}